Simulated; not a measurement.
{"material": "amorphous Si₁O₁.₂₂N₀.₅₂ on GaN", "family": "amorphous insulators on GaN and silicon carbide", "design": {"channel": "GaN", "host": "Si", "guest": null, "share": 0.1, "nitrogen": 0.3}, "what": "one cell of amorphous Si₁O₁.₂₂N₀.₅₂", "formula": "N22O53Si43", "method": "Quenched from the melt with the learned potential PET-MAD, which also gave the vibrations, and relaxed with its cell in r²SCAN (our DFT code). The gap with vibrations is from one snapshot, so its difference from the gap at rest is noisy. A gap is at Γ. It passes over one filled level for every 20 anions, and up to as many empty ones that are spread over fewer than ten atoms. The optical permittivity is from r²SCAN in VASP.", "check_against_measurements": {"summary": "Barriers for holes were compared with 18 photoemission values from three groups, mostly of simple oxides on GaN. A change of insulator within one group's values was 0.63 eV off, against 1.03 eV for predicting no change, but among the metal oxides alone it was hardly better than predicting no change. Barriers for electrons failed the same check (1.6 eV off, no better than no change), and oxynitrides, the interface's own dipole and the other properties are unchecked.", "properties": {"barrier for holes": {"bar": "missed, with an error in a change of 0.63 eV, where 0.5 was allowed and predicting no change gives 1.03", "least_change_taken_as_resolved": "0.65 eV"}}, "failed": {"barrier for electrons": "an error in a change of 1.63 eV, against a bar of 0.50 and 1.60 for predicting no change"}}, "known_limit": "Against 12 measured cases on GaN and SiC, ten of this method's conduction edges were within about 0.8 eV, as often high as low. MgO's was about 3 eV too low, and that of an oxide of Al and Ti 1.5 eV too high. So a change in the barrier for electrons between insulators was no better than predicting none.", "caveats": ["By our own rule, a cell is partly crystallised if its cations' strongest Bragg peak is over half a perfect crystal's. Glassy ones have 0.15 to 0.4 of it, and some lie between.", "The hybrid's gaps of these glasses can miss those of real films by about 2 eV either way. Silica's is 9.9 eV against a measured 8.9 (Afanas'ev and Stesmans, 2000), and MgO's barriers on GaN are 2.3 eV for holes and 0.1 for electrons, against a measured 1.2 and 2.8 (Supardan and colleagues, 2019)."], "quench_ps": 13.8, "partly_crystallised": false, "density_g_cm3": 2.451, "optical_permittivity_zz": 2.651, "gap_ev": {"r2scan": 3.655, "hse06": 4.547, "dielectric_dependent_pbe0": 6.461, "dielectric_dependent_pbe0_with_vibrations": 6.683}, "cations": {"Si": {"anions_around": 3.977, "median_bond_angstrom": 1.648}}, "largest_force_left_ev_angstrom": 0.044, "structure_from_learned_potential": {"lattice_angstrom": [[11.742, 0.0, 0.0], [0.0, 11.742, 0.0], [0.0, 0.0, 11.742]], "sites_fractional": [["O", 0.5528, 0.516, 0.3119], ["Si", 0.9358, 0.2092, 0.2877], ["Si", 0.0539, 0.5687, 0.8108], ["Si", 0.9308, 0.7863, 0.1177], ["Si", 0.9294, 0.7945, 0.5307], ["O", 0.1056, 0.5554, 0.9378], ["O", 0.7407, 0.6179, 0.3368], ["O", 0.5946, 0.0165, 0.1962], ["O", 0.9286, 0.1141, 0.6849], ["Si", 0.6899, 0.8944, 0.5002], ["N", 0.1889, 0.3509, 0.9279], ["Si", 0.6249, 0.588, 0.398], ["O", 0.3299, 0.3457, 0.7767], ["N", 0.6912, 0.2636, 0.0354], ["Si", 0.5902, 0.9783, 0.0607], ["Si", 0.3435, 0.9619, 0.9597], ["O", 0.5852, 0.8204, 0.4526], ["Si", 0.7044, 0.3458, 0.7499], ["N", 0.0873, 0.4394, 0.733], ["Si", 0.0074, 0.3205, 0.4411], ["N", 0.2074, 0.8666, 0.4374], ["N", 0.588, 0.3868, 0.6696], ["N", 0.9428, 0.3878, 0.9548], ["O", 0.3194, 0.6901, 0.8107], ["O", 0.8887, 0.8835, 0.2064], ["N", 0.4569, 0.7903, 0.6499], ["Si", 0.5396, 0.38, 0.2879], ["O", 0.9426, 0.5353, 0.3137], ["Si", 0.0142, 0.5761, 0.4267], ["N", 0.9986, 0.4499, 0.5053], ["N", 0.1401, 0.624, 0.3957], ["O", 0.2332, 0.8672, 0.7188], ["Si", 0.3599, 0.6469, 0.9336], ["O", 0.7241, 0.4365, 0.8571], ["O", 0.6596, 0.9576, 0.6214], ["O", 0.0436, 0.0109, 0.8339], ["N", 0.8819, 0.2608, 0.1683], ["O", 0.3972, 0.9497, 0.2936], ["Si", 0.7317, 0.88, 0.7138], ["Si", 0.0918, 0.9256, 0.4977], ["O", 0.8655, 0.6733, 0.1581], ["O", 0.0847, 0.6929, 0.7719], ["Si", 0.8794, 0.9488, 0.3268], ["Si", 0.4143, 0.215, 0.4464], ["Si", 0.9217, 0.384, 0.1022], ["O", 0.9155, 0.5665, 0.8144], ["Si", 0.7154, 0.1719, 0.9338], ["Si", 0.6045, 0.6789, 0.8619], ["Si", 0.4807, 0.7482, 0.5209], ["O", 0.8412, 0.9354, 0.7706], ["O", 0.3659, 0.5081, 0.9393], ["O", 0.4678, 0.3787, 0.1728], ["O", 0.2617, 0.2961, 0.1795], ["Si", 0.5445, 0.5278, 0.6435], ["O", 0.8455, 0.1182, 0.903], ["N", 0.041, 0.84, 0.6095], ["Si", 0.8343, 0.5669, 0.2369], ["Si", 0.2281, 0.7084, 0.4623], ["O", 0.4272, 0.1524, 0.1797], ["O", 0.8749, 0.8141, 0.9919], ["N", 0.2292, 0.9174, 0.0471], ["N", 0.8015, 0.4566, 0.1504], ["Si", 0.7399, 0.3149, 0.1534], ["Si", 0.3313, 0.3788, 0.9196], ["O", 0.4982, 0.115, 0.3906], ["Si", 0.2057, 0.7878, 0.1065], ["Si", 0.4389, 0.3452, 0.6533], ["N", 0.6778, 0.8046, 0.8221], ["N", 0.402, 0.232, 0.585], ["N", 0.2702, 0.0884, 0.9399], ["O", 0.682, 0.221, 0.8034], ["O", 0.4915, 0.6894, 0.9407], ["O", 0.3946, 0.8985, 0.8501], ["Si", 0.1366, 0.1066, 0.8794], ["O", 0.4127, 0.4831, 0.6285], ["Si", 0.2037, 0.2128, 0.2762], ["Si", 0.9792, 0.3954, 0.6392], ["N", 0.3741, 0.7349, 0.4203], ["O", 0.4008, 0.2889, 0.9933], ["O", 0.067, 0.7693, 0.1095], ["O", 0.5829, 0.5977, 0.755], ["O", 0.6391, 0.0575, 0.9595], ["Si", 0.3902, 0.2746, 0.1304], ["O", 0.6641, 0.8615, 0.0517], ["Si", 0.1454, 0.7704, 0.678], ["Si", 0.3596, 0.8114, 0.7474], ["O", 0.926, 0.6621, 0.4987], ["Si", 0.1775, 0.3324, 0.7832], ["N", 0.135, 0.1953, 0.758], ["Si", 0.1875, 0.0569, 0.0692], ["O", 0.0351, 0.2677, 0.5762], ["O", 0.0791, 0.1238, 0.0096], ["N", 0.9631, 0.8941, 0.4285], ["O", 0.7925, 0.8169, 0.581], ["Si", 0.0826, 0.4283, 0.9881], ["O", 0.4544, 0.9644, 0.0418], ["O", 0.2783, 0.6943, 0.0334], ["Si", 0.7421, 0.7923, 0.961], ["O", 0.753, 0.9469, 0.3911], ["O", 0.6602, 0.317, 0.269], ["O", 0.9189, 0.0752, 0.2978], ["N", 0.5749, 0.6145, 0.526], ["Si", 0.8615, 0.4423, 0.8471], ["O", 0.4701, 0.3325, 0.3937], ["N", 0.8554, 0.3712, 0.7118], ["Si", 0.481, 0.0562, 0.2662], ["O", 0.26, 0.7869, 0.2312], ["O", 0.2897, 0.1959, 0.3823], ["Si", 0.9112, 0.0474, 0.8065], ["O", 0.8834, 0.2698, 0.4042], ["O", 0.1056, 0.057, 0.5485], ["O", 0.1865, 0.0932, 0.2031], ["Si", 0.056, 0.1434, 0.6431], ["O", 0.2203, 0.6858, 0.5992], ["O", 0.0564, 0.4222, 0.124], ["Si", 0.3166, 0.849, 0.3405], ["O", 0.7039, 0.6575, 0.9594], ["N", 0.0742, 0.257, 0.328]]}, "structure_after_r2scan": {"lattice_angstrom": [[11.44, 0.239, 0.326], [0.239, 11.938, -0.126], [0.326, -0.126, 11.742]], "sites_fractional": [["O", 0.5383, 0.523, 0.3036], ["Si", 0.926, 0.2093, 0.2903], ["Si", 0.0523, 0.5641, 0.8079], ["Si", 0.9309, 0.7842, 0.1251], ["Si", 0.9314, 0.7963, 0.5285], ["O", 0.1017, 0.5535, 0.9341], ["O", 0.7343, 0.6178, 0.3312], ["O", 0.6008, 0.0177, 0.1924], ["O", 0.9284, 0.1205, 0.6849], ["Si", 0.6835, 0.8984, 0.5116], ["N", 0.1913, 0.3481, 0.924], ["Si", 0.6137, 0.5866, 0.3891], ["O", 0.3415, 0.3421, 0.7759], ["N", 0.6821, 0.2683, 0.0431], ["Si", 0.5932, 0.9801, 0.0576], ["Si", 0.3466, 0.9567, 0.9591], ["O", 0.5909, 0.8189, 0.4593], ["Si", 0.7044, 0.346, 0.7533], ["N", 0.0942, 0.435, 0.7293], ["Si", 0.9988, 0.3212, 0.4395], ["N", 0.2125, 0.8611, 0.4363], ["N", 0.5923, 0.3867, 0.6686], ["N", 0.9414, 0.3869, 0.9552], ["O", 0.3225, 0.6772, 0.8127], ["O", 0.8766, 0.8804, 0.2157], ["N", 0.4573, 0.784, 0.6514], ["Si", 0.5215, 0.3898, 0.2837], ["O", 0.9457, 0.5325, 0.3147], ["Si", 0.0184, 0.5739, 0.4239], ["N", 0.9998, 0.4498, 0.5047], ["N", 0.1476, 0.6219, 0.3936], ["O", 0.2258, 0.8545, 0.7335], ["Si", 0.3644, 0.6375, 0.9341], ["O", 0.7156, 0.4345, 0.8645], ["O", 0.647, 0.9586, 0.6361], ["O", 0.046, 0.0154, 0.8272], ["N", 0.8767, 0.2596, 0.1706], ["O", 0.4046, 0.9571, 0.3026], ["Si", 0.7302, 0.8845, 0.7199], ["Si", 0.0922, 0.9249, 0.4984], ["O", 0.8745, 0.6679, 0.1589], ["O", 0.0761, 0.6842, 0.7623], ["Si", 0.8751, 0.9532, 0.3336], ["Si", 0.4035, 0.2272, 0.4411], ["Si", 0.9203, 0.3777, 0.1033], ["O", 0.9104, 0.5606, 0.8172], ["Si", 0.7103, 0.1785, 0.938], ["Si", 0.6176, 0.674, 0.8598], ["Si", 0.4848, 0.7436, 0.5214], ["O", 0.8351, 0.9476, 0.7729], ["O", 0.3694, 0.5005, 0.9408], ["O", 0.4623, 0.3808, 0.1645], ["O", 0.2586, 0.2941, 0.1759], ["Si", 0.5487, 0.5284, 0.6442], ["O", 0.8472, 0.1283, 0.9059], ["N", 0.04, 0.8396, 0.6083], ["Si", 0.8378, 0.5648, 0.237], ["Si", 0.2353, 0.7065, 0.4551], ["O", 0.4308, 0.1546, 0.1778], ["O", 0.885, 0.8064, 0.9961], ["N", 0.2266, 0.917, 0.0463], ["N", 0.7988, 0.4559, 0.1558], ["Si", 0.7321, 0.3191, 0.1582], ["Si", 0.3366, 0.3741, 0.9186], ["O", 0.4999, 0.1306, 0.3853], ["Si", 0.2118, 0.7922, 0.111], ["Si", 0.4415, 0.3515, 0.6513], ["N", 0.6892, 0.7981, 0.8231], ["N", 0.3937, 0.2473, 0.5799], ["N", 0.2711, 0.0808, 0.9338], ["O", 0.678, 0.226, 0.809], ["O", 0.4975, 0.6777, 0.9397], ["O", 0.3988, 0.8799, 0.8549], ["Si", 0.1381, 0.1065, 0.8749], ["O", 0.4134, 0.4889, 0.6363], ["Si", 0.2013, 0.2117, 0.2712], ["Si", 0.9851, 0.3957, 0.6392], ["N", 0.388, 0.734, 0.4135], ["O", 0.4061, 0.2816, 0.9874], ["O", 0.0715, 0.7744, 0.1272], ["O", 0.5999, 0.5977, 0.7486], ["O", 0.6404, 0.0622, 0.9598], ["Si", 0.3934, 0.2734, 0.1254], ["O", 0.668, 0.8623, 0.0471], ["Si", 0.1425, 0.7664, 0.6769], ["Si", 0.3569, 0.7984, 0.7537], ["O", 0.9259, 0.6663, 0.4956], ["Si", 0.1852, 0.3281, 0.7795], ["N", 0.1396, 0.1949, 0.7543], ["Si", 0.1817, 0.0562, 0.0644], ["O", 0.0384, 0.2672, 0.5709], ["O", 0.0734, 0.1261, 0.0072], ["N", 0.9637, 0.8972, 0.4297], ["O", 0.7917, 0.8231, 0.586], ["Si", 0.0802, 0.4296, 0.9848], ["O", 0.4556, 0.9653, 0.0405], ["O", 0.2788, 0.6909, 0.0356], ["Si", 0.7522, 0.7863, 0.959], ["O", 0.7468, 0.9591, 0.4064], ["O", 0.648, 0.324, 0.2758], ["O", 0.9117, 0.077, 0.3015], ["N", 0.5736, 0.6084, 0.5234], ["Si", 0.8569, 0.4399, 0.8518], ["O", 0.4399, 0.3467, 0.3851], ["N", 0.8586, 0.3699, 0.7159], ["Si", 0.4838, 0.063, 0.2667], ["O", 0.2802, 0.7947, 0.2263], ["O", 0.2809, 0.1961, 0.3799], ["Si", 0.9102, 0.0537, 0.8044], ["O", 0.871, 0.2751, 0.4102], ["O", 0.1096, 0.0542, 0.5462], ["O", 0.1861, 0.0944, 0.1975], ["Si", 0.0598, 0.1469, 0.6405], ["O", 0.2274, 0.6867, 0.5925], ["O", 0.054, 0.4201, 0.1215], ["Si", 0.33, 0.8503, 0.3395], ["O", 0.7156, 0.6545, 0.9573], ["N", 0.0653, 0.2548, 0.3232]]}, "run_times": ["r²SCAN and HSE06 on the channel's crystal in our DFT code (4 atoms): 11 s on 16 vCPUs (Intel Xeon).", "melt, quench and vibrations of the glass with PET-MAD, 6 runs (118 atoms): 2,823 to 2,901 s each on 4 vCPUs (AMD EPYC).", "r²SCAN relaxation of the glass in our DFT code, 6 runs (118 atoms): 81 to 374 s each on 16 vCPUs (AMD EPYC, Intel Xeon).", "levels of the glass in our DFT code, once with HSE06 and twice with dielectric-dependent PBE0, 6 runs (118 atoms): 159 to 203 s each on 16 vCPUs (AMD EPYC).", "melt and quench of the insulator on the channel with PET-MAD, 10 runs (302 atoms): 615 to 4,286 s each on 16 vCPUs (AMD EPYC, Intel Xeon).", "r²SCAN relaxation of the stack in our DFT code, 10 runs (392 atoms): 285 to 813 s each on 16 vCPUs (AMD EPYC, Intel Xeon)."]}